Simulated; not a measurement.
{"formula": "BaAg2SnSeS3", "space_group": "P1", "property": "point defect", "of": {"defect": "K on Ba's site"}, "method": {"name": "r²SCAN+rVV10 supercell at one k-point, searched from several starting structures in PBEsol, corrected for its size, and set against HSE06's band edges", "program": "VASP 6.6.1, with our DFT code for the band edges and the permittivity, and pydefect 0.10.1 for the correction", "known_error": "Twenty-four acceptors' levels were 0.26 eV from measured ones on average, and mostly too deep; formation energies were 0.5 eV off for Schottky and Frenkel pairs, nearly all in halides, and a like calculation of neutral oxygen vacancies was 0.8 eV off."}, "notes": ["Charges from +1 to −1 were calculated, in a supercell of 48 atoms whose images lie 10.9 Å apart. There, at one mean-value k-point, away from Γ, VASP relaxed eight defect structures with PBEsol, and then, with r²SCAN+rVV10, the best at each charge that the defect held. A relaxation stops, often at its first step in the second functional, once it is predicted to gain under 4 meV more in the first or 8 meV in the second, and that gain is counted. One that runs out of steps may have up to 50 meV left. The size correction (after Kumagai and Oba) uses a static permittivity of 10.1 to 14.6 by axis.", "Only the nearest neighbours are listed, so longer bonds may be left out.", "The remaining notes are on the crystal's structure and ground state.", "r²SCAN+rVV10 puts Cu's and Ag's filled d levels too high, so such a compound's gap is typically 0.6 to 1.1 eV too narrow, and can close."], "values": {"host_band_gap_eV": 1.21, "stable_charges": [0, -1], "transition_levels": [{"charges": "0/-1", "above_valence_band_eV": 0.04, "below_conduction_band_eV": 1.17, "kind": "shallow acceptor"}], "formation_energy_with_fermi_level_at_valence_band_top_eV": {"0": 0.02, "-1": 0.06}, "formation_energy_with_fermi_level_in_mid_gap_eV": -0.54, "growth_for_these_energies": {"favours_the_defect": "most", "chemical_potentials_from_elements_at_0_K_eV": {"K": -2.39, "Ba": -4.95}, "in_equilibrium_with": ["solid BaAg₂SnSe₄ from the Materials Project", "solid AgSe₂ (structure by analogy)", "solid Ag₂Se from the Materials Project", "solid KAgSnSe₃ from the Materials Project"]}}, "structure": {"cell": {"a": 6.4, "b": 6.44, "c": 6.487, "alpha": 115.2, "beta": 111.86, "gamma": 101.19}, "sites": [["Ag", "1a", 0, 0, 0], ["Ag", "1a", 0.3861, 0.356, 1.0005], ["Ba", "1a", 0.7019, 0.1931, 0.512], ["Sn", "1a", 0.1956, 0.6853, 0.4907], ["Se", "1a", 0.2312, 0.7214, 0.9069], ["S", "1a", 0.1741, 0.0612, 0.5101], ["S", "1a", 0.5612, 0.6531, 0.4849], ["S", "1a", 0.8306, 0.3162, 0.105]], "relaxed_in": "r²SCAN+rVV10", "starting_structure": "a calculated one from the Open Quantum Materials Database"}, "ground_state": {"method": "r²SCAN+rVV10", "program": "our DFT code", "energy_above_hull_meV_per_atom": 4, "magnetic_order": "none"}, "notes_on_the_results": {"notes": ["Aligned by the mean electrostatic potential, HSE06's valence-band top lies 0.37 eV below r²SCAN+rVV10's, and its conduction-band bottom 0.21 eV above r²SCAN+rVV10's, whose gap is 0.62 eV with the supercell's settings. These values leave out spin–orbit coupling, which hardly changes the ground state's gap. Unless it is said below, a deep level stays put while those edges move, so its depth changes by that edge's shift.", "The level (0/−1) is shallow: no deeper state of its hole was found by a search that began in PBEsol, and a hydrogen-like model with a calculated band mass of 0.44 free-electron masses binds it by roughly 0.042 eV.", "At a charge of −1, it has 6 S at 3.32 to 3.48 Å, 2 Se at 3.33 to 3.36 Å, 4 Ag at 3.81 to 3.95 Å and 1 Sn at 4.04 Å, where Ba had 6 S at 3.30 to 3.38 Å, 2 Se at 3.35 Å, 4 Ag at 3.87 to 4.00 Å and 1 Sn at 4.05 Å.", "These energies put the crystal 4 meV per atom above its competing phases of other formulas, which is within the functional's error, so it is taken as level with them, which narrows the chemical potentials' range or fixes them.", "With the Fermi level less than 1.15 eV below the conduction-band bottom its energy is below zero, so it would form until it had pushed the Fermi level back."]}, "run_times": {"this_property": ["Our DFT code, r²SCAN single point (8 atoms, 4×4×4 k-mesh): 13 s on 4 vCPUs (AMD EPYC).", "Our DFT code, r²SCAN single point (8 atoms, 6×6×6 k-mesh): 13 s on 16 vCPUs (AMD EPYC).", "Our DFT code, r²SCAN single point with band energies (8 atoms, 5×5×5 k-mesh, bands at 373 k-points): 24 s on 16 vCPUs (AMD EPYC).", "Our DFT code, r²SCAN single point with band energies, 2 runs (8 atoms, 5×5×5 k-mesh): 21 s (bands at 15 k-points) and 25 s (bands at 30 k-points) on 4 vCPUs (AMD EPYC).", "Our DFT code, HSE06 single point with band energies (8 atoms, 100 k-points, bands at 2 k-points): 5.1 min on 16 vCPUs (AMD EPYC).", "Our DFT code, r²SCAN single point with band energies (8 atoms, 5×5×5 k-mesh, bands at 4 k-points): 26 s on 4 vCPUs (AMD EPYC).", "Our DFT code, r²SCAN DFPT Γ-point phonons, permittivity and Born charges with their ground state (8 atoms, 5×5×5 k-mesh, further k-points of its own for the field's response): 73 s on 16 vCPUs (AMD EPYC).", "pydefect, finite-size charge corrections, 7 runs: 2 s each on 4 vCPUs (AMD EPYC), summing to 14 s.", "Its runs, timed or not, include those on the perfect crystal, and any on an element, but not those behind its hull of competing phases."]}}